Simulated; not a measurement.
{"formula": "MgMnP2O7", "space_group": "P-1", "property": "magnetic ground state among collinear orders", "method": {"name": "r²SCAN+U (U = 1.7 eV on Mn)", "program": "dft", "known_error": "On oxides and halides with a U in our tests, it told rightly whether a magnet has a net moment or is an antiferromagnet in 158 of 184, missed measured ordered moments by 0.3 μB on average, and gave an order to 10 of 11 that really have none. Its competing phases and elements may have used any of our builds. Put on one zero, their energies agreed within 0.13 meV per atom in nine of ten, but about one magnetic run in fifty ended in another state."}, "notes": ["The moments are spins alone, and a site's is that within a sphere whose radius is about 0.4 of its atom's shortest bond.", "A label such as O4 counts that element's sites, in the structure's order.", "In our tests on oxides of divalent Mn or Ni, the gap in r²SCAN with a U was mostly too narrow, by up to 1.8 eV."], "caution": "Some of these results are doubtful; see the notes after them.", "values": {"magnetic_order": "antiferromagnetic", "kind_of_order_is_decided_in_this_method": true, "net_moment_μB_per_formula_unit": 0.0, "site_moments_μB": {"Mn": [4.22, -4.22], "O4": [0.03, -0.03]}, "list_of_orders": [{"order": "the ground state's order (spins opposed in none of the Mn–Mn pairs at 3.49 Å, none at 4.97 Å, all at 5.16 Å, none at 5.55 Å and all at 5.59 Å)", "energy_meV_per_magnetic_atom": -1.8}, {"order": "spins opposed in none of the Mn–Mn pairs at 3.49 Å, none at 4.97 Å, all at 5.16 Å, all at 5.55 Å and all at 5.59 Å", "energy_meV_per_magnetic_atom": -1.8}, {"order": "spins opposed in none of the Mn–Mn pairs at 3.49 Å, all at 4.97 Å, all at 5.16 Å, none at 5.55 Å and none at 5.59 Å", "energy_meV_per_magnetic_atom": -1.1}, {"order": "spins opposed in none of the Mn–Mn pairs at 3.49 Å, all at 4.97 Å, all at 5.16 Å, all at 5.55 Å and none at 5.59 Å", "energy_meV_per_magnetic_atom": -1.0}, {"order": "spins opposed in all of the Mn–Mn pairs at 3.49 Å, none at 4.97 Å, all at 5.16 Å, none at 5.55 Å and none at 5.59 Å", "energy_meV_per_magnetic_atom": -0.8}, {"order": "parallel spins", "energy_meV_per_magnetic_atom": 0}]}, "structure": {"cell": {"a": 5.323, "b": 6.516, "c": 7.435, "alpha": 80.29, "beta": 84.72, "gamma": 72.49}, "sites": [["Mg", "2i", 0.1727, 0.3465, 0.3547], ["Mn", "2i", 0.2008, 0.8425, 0.8442], ["P", "2i", 0.2791, 0.8101, 0.3884], ["P", "2i", 0.2926, 0.3149, 0.9172], ["O", "2i", 0.1101, 0.6543, 0.4233], ["O", "2i", 0.1184, 0.0468, 0.3359], ["O", "2i", 0.1382, 0.5378, 0.8248], ["O", "2i", 0.1437, 0.147, 0.9279], ["O", "2i", 0.3948, 0.3182, 0.102], ["O", "2i", 0.4411, 0.7571, 0.2011], ["O", "2i", 0.4634, 0.779, 0.54]], "relaxed_in": "r²SCAN+U (U = 1.7 eV on Mn)", "starting_structure": "a calculated one from the Materials Project"}, "ground_state": {"method": "r²SCAN+U", "program": "dft", "energy_above_hull_meV_per_atom": 0}, "notes_on_the_results": {"notes": ["By their coarse meshes of k-points, the list's energies can be several meV off.", "Spins are parallel out to 4.97 Å, and opposed in all of the Mn–Mn pairs at 5.16 Å and in all at 5.32 Å. The spins form alternating (110) layers, 4.6 Å apart.", "This is the lowest state found from 16 collinear starts. The list's distances and energies, per Mn, are from rougher runs with fewer k-points, on the structure relaxed from parallel spins. With the full k-points, and relaxed only where that promised a gain, this state lies 1.8 meV per Mn below parallel spins. Relaxing this order promised next to no gain, so its structure is the one to which the parallel start relaxed. The list leaves out further states, from −1.0 up."]}}